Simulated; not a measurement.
{"material": "amorphous Zr₇₃Co₂₇", "nominal_atomic_percent": {"Co": 27.0, "Zr": 73.0}, "how_its_cells_were_made": "The learned potential PET-OMat-S 1.0 cooled 6 melts of about 100 atoms (starting temperature 1700 to 2000 K) at 14 to 16 K/ps, with its pressure corrected to DFT's, to 45% of their starting temperature, and then to 300 K in a few ps. VASP, in r²SCAN at one k-point, with collinear spin from a ferromagnetic start, then relaxed each glass's atoms and volume at 0 K. So fast a quench leaves more disorder than a real glass has, and the composition may really crystallise or unmix.", "cell": "Number 4 of 6. One cell's values scatter about the glass's.", "atoms_in_the_cell": {"Co": 28, "Zr": 75}, "structure": {"method": "A learned potential's quench, relaxed in r²SCAN by VASP.", "cubic_cell_side_angstrom": 12.61, "positions_angstrom": {"Co": [[3.93, 1.39, 5.41], [5.58, 4.13, 6.07], [7.39, 5.68, 0.79], [2.67, 1.65, 2.52], [11.35, 7.53, 8.66], [7.05, 2.61, 11.32], [3.8, 6.22, 2.77], [5.83, 11.18, 1.74], [10.41, 1.23, 0.56], [6.81, 10.91, 10.59], [7.77, 10.81, 6.13], [12.19, 2.72, 8.69], [11.93, 7.76, 11.22], [12.45, 7.66, 3.36], [8.4, 6.44, 4.33], [2.3, 7.24, 6.61], [5.94, 11.46, 7.77], [0.55, 10.94, 0.84], [11.94, 0.55, 4.39], [8.76, 1.81, 7.48], [7.84, 3.57, 2.41], [1.09, 3.92, 12.11], [2.77, 11.8, 11.78], [3.47, 1.25, 9.9], [7.93, 1.33, 3.86], [6.16, 2.88, 3.99], [10.28, 10.62, 4.64], [9.48, 4.43, 7.43]], "Zr": [[1.83, 10.0, 7.95], [12.46, 11.47, 6.14], [8.0, 10.78, 0.31], [5.73, 3.31, 1.01], [10.35, 11.9, 2.34], [4.1, 2.79, 7.67], [8.71, 0.63, 11.23], [7.11, 9.27, 8.28], [4.41, 8.73, 7.28], [6.99, 3.64, 8.2], [11.48, 11.82, 11.74], [12.45, 6.43, 1.18], [8.37, 11.99, 8.49], [1.97, 4.55, 6.55], [10.07, 8.45, 3.57], [7.2, 8.52, 5.09], [6.47, 1.15, 6.17], [10.24, 2.3, 3.18], [2.94, 11.28, 1.64], [4.38, 10.91, 9.84], [7.64, 11.15, 3.45], [12.01, 9.83, 9.32], [4.18, 7.91, 10.26], [5.99, 0.99, 9.48], [7.02, 8.27, 11.15], [4.83, 8.99, 3.01], [3.63, 12.33, 7.29], [5.19, 11.0, 5.23], [9.23, 6.53, 9.3], [9.63, 6.73, 6.38], [12.04, 2.09, 11.19], [5.07, 0.77, 2.94], [9.5, 6.86, 12.25], [7.46, 8.13, 1.76], [9.47, 0.12, 5.54], [11.93, 3.64, 1.27], [11.84, 5.26, 10.81], [6.82, 6.42, 7.19], [1.38, 7.15, 9.0], [0.12, 10.21, 3.25], [11.36, 5.19, 4.48], [2.19, 6.2, 11.66], [1.39, 12.52, 9.79], [12.47, 8.02, 6.11], [1.61, 9.49, 11.53], [0.76, 2.78, 4.05], [0.34, 0.76, 1.75], [7.8, 1.03, 1.48], [9.5, 9.63, 10.4], [11.19, 0.31, 8.64], [2.22, 8.18, 1.66], [1.61, 6.13, 4.04], [6.3, 5.54, 3.33], [8.26, 3.84, 5.28], [5.4, 0.19, 12.34], [2.55, 1.56, 12.39], [11.11, 2.5, 6.27], [9.9, 9.74, 7.01], [4.39, 3.55, 10.96], [9.04, 3.53, 12.59], [4.79, 9.58, 0.03], [2.17, 12.5, 4.37], [1.23, 1.51, 7.12], [11.91, 5.21, 7.66], [11.27, 9.2, 0.67], [6.9, 5.21, 10.88], [9.69, 3.09, 9.5], [4.34, 6.39, 5.46], [3.81, 3.6, 4.13], [4.33, 5.6, 8.64], [5.0, 6.46, 0.48], [1.74, 3.6, 9.59], [2.43, 9.26, 4.89], [2.56, 4.28, 1.44], [9.49, 5.57, 2.31]]}}, "density": {"method": "The volume that VASP's r²SCAN gave after the learned potential's quench.", "known_error": "Against 31 measured amorphous metals it was 3% high on average, and its root-mean-square error in a change was 9%.", "g_per_cm3": 7.03}}